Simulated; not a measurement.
{"formula": "C14H22N2NiO4S4", "space_group": "P-1", "property": "orbital make-up of the electronic states", "method": {"name": "r²SCAN+rVV10, with Löwdin's projections of the states", "program": "our DFT code", "known_error": "In our tests on 61 crystals, our DFT code and VASP agreed within 0.05 eV on a centre and 1 point on a share nine times in ten, but another choice of orbitals often changes a share by 10 to 60% of itself, and typically moves a centre by 0.1 eV, or by 0.3 for an early metal's d and 0.7 for a metal's p."}, "notes": ["Our DFT code projects the states on free atoms' orbitals, made orthogonal by Löwdin's method, and our own script averages over energy, so counts and shares are approximate.", "A shell's centre is the mean energy of the middle 80% of its filled states, over all its element's atoms, and its marks are the means around their 10% and 90% points. Its count includes its share of the bonds, so a formally empty shell has one too.", "Energies are from the valence-band top, and states are counted down to −12 eV. A shell may have gaps between its marks, so its centre is a mean and needn't be a level. Weight in a distant band can pull a mark far out, and the centre too.", "The shares of the highest filled and the lowest empty state are means over any states that are degenerate with them. Those within 0.3 eV can differ, since a flatter band nearby can outweigh that state.", "The rest of the states lies in shells that aren't named, such as most elements' outer s, or in no orbital, as between the atoms. Most metals' empty p shells aren't projected on, so their neighbours' counts and shares take in part of that weight."], "caution": "Some of these results are doubtful; see the notes after them.", "structure": {"cell": {"a": 7.489, "b": 7.804, "c": 8.447, "alpha": 100.5, "beta": 97.98, "gamma": 104.64}, "sites": [["N", "2i", 0.3139, 0.2949, 0.7673], ["H", "2i", 0.0902, 0.0652, 0.7552], ["H", "2i", 0.1015, 0.1431, 0.5708], ["H", "2i", 0.1968, 0.8574, 0.5526], ["H", "2i", 0.2355, 0.3806, 0.8077], ["H", "2i", 0.3386, 0.3929, 0.5558], ["H", "2i", 0.3435, 0.7436, 0.2917], ["H", "2i", 0.3712, 0.959, 0.7309], ["H", "2i", 0.3559, 0.0652, 0.4003], ["H", "2i", 0.3647, 0.6804, 0.4799], ["H", "2i", 0.4005, 0.2829, 0.8688], ["H", "2i", 0.4794, 0.4879, 0.2707], ["Ni", "1a", 0, 0, 0], ["C", "2i", 0.0533, 0.6222, 0.8545], ["C", "2i", 0.1845, 0.1158, 0.6754], ["C", "2i", 0.2454, 0.7312, 0.9623], ["C", "2i", 0.2961, 0.9864, 0.6217], ["C", "2i", 0.4367, 0.0619, 0.5182], ["C", "2i", 0.4346, 0.3782, 0.6593], ["C", "2i", 0.4462, 0.7429, 0.397], ["O", "2i", 0.0318, 0.4644, 0.7828], ["O", "2i", 0.3707, 0.6553, 0.9735], ["S", "2i", 0.1197, 0.2685, 0.1585], ["S", "2i", 0.2705, 0.9524, 0.0576]], "relaxed_in": "r²SCAN+rVV10", "starting_structure": "a measured one from the Crystallography Open Database"}, "values": {"filled_shells": {"N 2p": {"electrons_per_atom": 3.5, "centre_eV": -8.14, "lower_mark_eV": -11.1, "upper_mark_eV": -4.6}, "H 1s": {"electrons_per_atom": 0.6, "centre_eV": -6.18, "lower_mark_eV": -10.6, "upper_mark_eV": -3.3}, "Ni 3d": {"electrons_per_atom": 8.8, "centre_eV": -1.12, "lower_mark_eV": -3.3, "upper_mark_eV": -0.1}, "C 2p": {"electrons_per_atom": 2.7, "centre_eV": -5.86, "lower_mark_eV": -9.9, "upper_mark_eV": -3.0}, "O 2p": {"electrons_per_atom": 4.6, "centre_eV": -4.65, "lower_mark_eV": -7.9, "upper_mark_eV": -1.4}, "S 3p": {"electrons_per_atom": 4.3, "centre_eV": -2.95, "lower_mark_eV": -7.0, "upper_mark_eV": -1.0}}, "shares_within_0.3_eV_of_the_valence_band_top_percent": {"Ni 3d": 73, "S 3p": 13, "O 2p": 6, "C 2p": 4, "the rest": 3}, "shares_within_0.3_eV_of_the_conduction_band_bottom_percent": {"C 2p": 43, "O 2p": 34, "S 3p": 14, "H 1s": 1, "the rest": 7}, "shares_of_the_highest_filled_state_percent": {"Ni 3d": 64, "S 3p": 25, "O 2p": 5, "C 2p": 4, "the rest": 1}, "shares_of_the_lowest_empty_state_percent": {"C 2p": 44, "O 2p": 33, "S 3p": 15, "H 1s": 1, "the rest": 7}}, "ground_state": {"method": "r²SCAN+rVV10", "program": "our DFT code", "energy_above_hull_meV_per_atom": 131, "magnetic_order": "none"}, "notes_on_the_results": {"notes": ["What a shell has below the lowest energy that is counted, as in the 2s bands of N, O and F, is left out, so its count can be short. That limit may run through a band here, so the marks and centres of N 2p and H 1s may depend on it.", "The remaining notes are on the crystal's structure and ground state.", "In our tests on crystals of molecules, so narrow a gap in r²SCAN+rVV10 was typically 40 to 50% narrower than HSE06's."]}, "run_times": {"this_property": ["Our DFT code, r²SCAN+rVV10 single point with density of states (47 atoms, 48 k-points, 448-point k-mesh for the density of states): 85 s on 16 vCPUs (AMD EPYC)."]}}